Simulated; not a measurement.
{"formula": "MnFe7(PO4)8", "space_group": "Pm", "property": "effective masses", "method": {"name": "r²SCAN+U without spin–orbit coupling or phonons, as the bare bands' conductivity masses, averaged over each edge's carriers at 300 K", "program": "The DFT code and BoltzTraP2 26.3.1"}, "notes": ["A carrier's mass is the harmonic mean over directions.", "The distance to the next band is the least at one k-point, among the states within 0.1 eV of the edge.", "A density-of-states mass is that of one band with both spins which would hold as many carriers.", "The moments are held in their order, which a real crystal may have lost at 300 K. Another order, even of nearly the same energy, can halve or double a heavy mass.", "Values are capped at 50 mₑ. A heavier mass is only rough, and the interpolation's noise can make it far too light.", "The calculated cell is nearly 2 copies of a smaller one. That folds the bands, so the next band can be the same one, brought from another wavevector.", "These masses can depend strongly on the U, and with the same U two codes differed by a quarter in one of our tests. Real carriers in such a crystal may hop as small polarons, which are left out.", "The remaining notes are on the crystal's structure and ground state.", "In our tests on oxides, the gap in r²SCAN with a U missed measured ones by 0.5 eV on average, and was about as often too wide as too narrow.", "r²SCAN+U can choose the wrong magnetic order, or give one to a crystal that really has none."], "caution": "Some of these results are doubtful; see the notes after them.", "values": {"electron_mass_mₑ": 14, "electron_masses_by_direction_mₑ": {"at 2° from the normal to the bc plane": 6.4, "along b": 22, "at 2° from c": "over 50"}, "electron_density_of_states_mass_mₑ": 4.7, "effective_density_of_conduction_states_at_300_K_per_cm3": 2.6e+20, "distance_to_the_next_conduction_band_of_its_spin_eV": 0.62, "distance_to_the_conduction_bottom_of_the_other_spin_eV": 0.67, "hole_mass_mₑ": 24, "hole_masses_by_direction_mₑ": {"along a": 10, "along b": 44, "along c": "over 50"}, "hole_density_of_states_mass_mₑ": 6.3, "effective_density_of_valence_states_at_300_K_per_cm3": 4e+20, "distance_to_the_next_valence_band_of_its_spin_eV": 0.19, "distance_to_the_valence_top_of_the_other_spin_eV": 0.14}, "structure": {"cell": {"a": 4.804, "b": 11.655, "c": 9.825, "beta": 90.26}, "sites": [["Mn", "1a", 0.0163, 0, -0.0012], ["Fe", "1a", 0.4, 0, 0.507], ["Fe", "1b", 0.3979, 0.5, 0.5079], ["Fe", "1b", 0.9909, 0.5, 0.0088], ["Fe", "2c", 0.494, 0.2501, 0.0575], ["Fe", "2c", 0.8993, 0.2508, 0.5561], ["P", "1a", 0.5429, 0, 0.1827], ["P", "1a", 0.8509, 0, 0.6882], ["P", "1b", 0.5446, 0.5, 0.189], ["P", "1b", 0.8463, 0.5, 0.6879], ["P", "2c", 0.0434, 0.2521, 0.876], ["P", "2c", 0.3447, 0.2497, 0.3761], ["O", "1a", 0.1615, 0, 0.6646], ["O", "1a", 0.2266, 0, 0.1579], ["O", "1a", 0.5925, 0, 0.3354], ["O", "1a", 0.79, 0, 0.8405], ["O", "1b", 0.1567, 0.5, 0.6632], ["O", "1b", 0.2336, 0.5, 0.1645], ["O", "1b", 0.607, 0.5, 0.3402], ["O", "1b", 0.7848, 0.5, 0.8389], ["O", "2c", 0.1056, 0.2519, 0.725], ["O", "2c", 0.1914, 0.3537, 0.9513], ["O", "2c", 0.1939, 0.1497, 0.9492], ["O", "2c", 0.1984, 0.1476, 0.4514], ["O", "2c", 0.1987, 0.3521, 0.4509], ["O", "2c", 0.2815, 0.2502, 0.2251], ["O", "2c", 0.6855, 0.1035, 0.1118], ["O", "2c", 0.6557, 0.2494, 0.4011], ["O", "2c", 0.6916, 0.3978, 0.1145], ["O", "2c", 0.7333, 0.2514, 0.9006], ["O", "2c", 0.6986, 0.3978, 0.6131], ["O", "2c", 0.7018, 0.102, 0.6142]], "relaxed_in": "r²SCAN+U (U = 1.7 eV on Mn and 2.5 eV on Fe)", "starting_structure": "a calculated one from the Materials Project"}, "ground_state": {"method": "r²SCAN+U", "program": "dft", "energy_above_hull_meV_per_atom": 5, "magnetic_order": "ferrimagnetic", "kind_of_order_is_decided_in_this_method": false}, "notes_on_the_results": {"notes": ["Electrons: 6.43 mₑ at 2° from the normal to the bc plane, 21.8 along b and 94 at 2° from c, with a harmonic mean of 14.2. Their density-of-states mass, that of one band with both spins which would hold as many carriers as all their valleys do, is 4.73 mₑ. At the edge's own wavevector, the next band of its spin lies 0.71 eV higher. Among the states within 0.1 eV of the edge, that vertical distance falls to about 0.62 eV. The other spin's edge lies about 0.67 eV higher.", "Holes: 10.2 mₑ along a, 43.8 along b and 180 along c, with a harmonic mean of 23.8. Their density-of-states mass, that of one band with both spins which would hold as many carriers as all their valleys do, is 6.29 mₑ. At the edge's own wavevector, the next band of its spin lies 0.29 eV lower. Among the states within 0.1 eV of the edge, that vertical distance falls to about 0.19 eV. The other spin's edge lies about 0.14 eV lower.", "The gap of these bands, 1.85 eV, is well under HSE06's, 3.23, but HSE06 can overstate the gaps of such compounds, so either may be the nearer.", "The remaining notes are on the crystal's structure and ground state.", "The magnetic order is undecided, since the lowest states are too close to rank with confidence."], "on_the_method": {"known_error": "We have no test on magnets or on bands as narrow as its electrons' and holes', whose masses depend strongly on the functional and the U, and whose real carriers often hop as small polarons."}}, "run_times": {"this_property": ["r²SCAN+U single point with band energies, 7 runs (48 atoms, 64 k-points, spin-polarised): from 96 s (bands at 38 k-points) to 5.0 min (bands at 215 k-points) on 16 vCPUs (AMD EPYC), summing to 25 min.", "BoltzTraP2, band interpolation and Boltzmann transport (48 atoms, 15 bands, 269 irreducible k-points): 6 s on 4 vCPUs (AMD EPYC).", "Together these used 6.7 vCPU-hours."]}}